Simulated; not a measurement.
{"formula": "InAs", "space_group": "F-43m", "property": "the optical frequencies, with the atoms that move in each", "method": {"name": "lattice dynamics at Γ, starting from the crystal as relaxed in PBEsol", "program": "our DFT code", "run_in": "PBEsol", "as_run": ["Our DFT code calculated the vibrations at Γ by perturbation theory in PBEsol, for the relaxed crystal."], "in_general": "The harmonic frequencies at the zone centre of the primitive cell are calculated in the ground state's own method and magnetic order, for a metal or an insulator. They leave out the longitudinal shift, anharmonicity and the rest of the zone, so they can't show that a crystal is stable. Against 15 or more crystals' measurements, r²SCAN's and HSE06's highest frequency was typically 2 or 3% off, more if soft. Our DFT code gives the force constants, or VASP the forces on displaced atoms, from which our own scripts take them. The scripts impose the crystal's symmetry and the acoustic sum rule, and find the modes."}, "notes": ["Our DFT code calculated the vibrations at Γ by perturbation theory in PBEsol, for the relaxed crystal."], "values": {"lowest_optical_vibration_at_Γ_in_cm⁻¹": 209, "highest_vibration_at_Γ_without_the_longitudinal_shift_in_cm⁻¹": 209}, "structure": {"cell": {"a": 6.087}, "sites": [["In", "4a", 0, 0, 0], ["As", "4c", 0.25, 0.25, 0.25]], "relaxed_in": "PBEsol", "starting_structure": "a measured one from the Crystallography Open Database"}, "notes_on_the_results": {"notes": ["Optical vibrations at Γ in cm⁻¹: 209 (×3). Its kinetic energy is 61% As and 39% In.", "Each element's frequency in cm⁻¹, if one of its atoms moved in every primitive cell, all in step, with the other atoms held, as a root mean square over sites and directions: In 131 and As 163. The root mean square of all the frequencies at Γ, with the three acoustic ones as zero, is 148 cm⁻¹."]}, "run_times": {"this_calculation": ["Our DFT code, PBEsol DFPT Γ-point phonons with their ground state (2 atoms, 15×15×15 k-mesh): 28 s on 4 vCPUs (Intel Xeon)."]}}